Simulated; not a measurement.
{"formula": "Sc4InSnN", "space_group": "Cmcm", "property": "electric field gradients and quadrupole couplings", "method": {"name": "r²SCAN", "program": "dft", "known_error": "In our tests on 74 crystals, 83 quadrupole couplings of various elements lay typically 10% from the measured ones, and within 25% four times in five, though small ones can be far off."}, "notes": ["The gradients are for atoms at rest. Vzz is the tensor's principal value of largest size. A coupling is the size of eQVzz/h, for the isotope's tabulated quadrupole moment Q (Stone, IAEA, INDC(NDS)-0833, 2021). A site's number counts its element's sites in the structure's order.", "Spin–orbit coupling is left out, which can move the gradients at and beside In and Sn. In our tests it moved some heavy elements' by next to nothing, and Bi's in Bi₂Se₃ by over half."], "caution": "Some of these results are doubtful; see the notes after them.", "values": {"sites": {"Sc1": {"Vzz_1e21_V_per_m2": -2.47, "asymmetry": 0.45, "isotope": "45Sc", "quadrupole_coupling_size_MHz": 13.1, "highest_NQR_line_MHz": 2.75}, "Sc2": {"Vzz_1e21_V_per_m2": -2.6, "asymmetry": 0.41, "isotope": "45Sc", "quadrupole_coupling_size_MHz": 13.8, "highest_NQR_line_MHz": 2.91}, "Sc3": {"Vzz_1e21_V_per_m2": -7.42, "asymmetry": 0.24, "isotope": "45Sc", "quadrupole_coupling_size_MHz": 39.5, "highest_NQR_line_MHz": 8.42}, "In": {"Vzz_1e21_V_per_m2": -2.13, "asymmetry": 0.01, "Vzz_axis": "along b (towards a neighbouring Sc)", "isotope": "115In", "quadrupole_coupling_size_MHz": 39.8, "highest_NQR_line_MHz": 6.64}, "Sn": {"Vzz_1e21_V_per_m2": -4.0, "asymmetry": 0.02}, "N": {"Vzz_1e21_V_per_m2": 2.12, "asymmetry": 0.01, "isotope": "14N", "quadrupole_coupling_size_MHz": 1.05, "highest_NQR_line_MHz": 0.786}}}, "structure": {"cell": {"a": 6.184, "b": 15.023, "c": 6.184}, "sites": [["Sc", "4c", 0, 0.0954, 0.25], ["Sc", "4c", 0, 0.4052, 0.25], ["Sc", "8d", 0.25, 0.25, 0], ["In", "4c", 0, 0.6072, 0.25], ["Sn", "4c", 0, 0.8935, 0.25], ["N", "4c", 0, 0.2498, 0.25]], "relaxed_in": "r²SCAN", "starting_structure": "a calculated one from the Alexandria database"}, "ground_state": {"method": "r²SCAN", "program": "dft", "energy_above_hull_meV_per_atom": 40, "magnetic_order": "none"}, "notes_on_the_results": {"notes": ["By Löwdin's projections, In's p orbital along the axis of Vzz holds 1.01 electrons, and the two across it 0.97 each on average. These counts move charge from anions to cations, so they compare only between sites with like neighbours, and to about 0.03 electron. In our tests an imbalance of under 0.2 electron followed the gradient poorly.", "At Sc1, Sc2, Sc3, Sn and N, a coarser mesh of k-points may change the gradient by up to a quarter, or by 0.04 × 10²¹ V/m² where it is small.", "The remaining notes are on the crystal's structure and ground state.", "The ground state's bands, in r²SCAN, touch or overlap only slightly, and that functional can close a real gap."]}, "run_times": {"this_property": ["r²SCAN single point with electric field gradients, 2 runs (14 atoms): 10 s (320 k-points) and 26 s (756 k-points) on 16 vCPUs (AMD EPYC).", "r²SCAN single point (14 atoms, 320 k-points): 13 s on 16 vCPUs (AMD EPYC).", "Together these used 13 vCPU-minutes."]}}